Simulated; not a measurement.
{"step": "CH3* → CH2* + H*", "face": "Ti₅Si₃(0001)", "about": "Part of a network of reactions for the thermal atomic layer deposition of Ti5Si3 on itself. The slab was cut from the crystal at rev-vdW-DF2's lattice (a = 7.444, c = 5.105 Å), and is 7.7 Å thick, with its lowest 53% of atoms held and Si and Ti outermost. In rev-vdW-DF2 it had the lowest surface energy of 13 endings of 3 low-index faces that aren't polar, each in its smallest cell, at chemical potentials midway between those of the film's equilibria with its two neighbouring solids. It's a magnet in rev-vdW-DF2, with up to 0.3 μB on an atom, and the learned potentials that proposed its structures take no spin. In rev-vdW-DF2's tests of this slab with Cl, CO and an adatom, a finer k-mesh than the energies' moved an energy of adsorption by up to 0.005 eV (0.2%), and more held layers by 0.08 eV (3.8%), where the percentages are of those energies' mean size. The moments lie in the slab's held underside, and the calculated crystal has none. They vary by a few μB a cell with the method and the k-mesh, at little cost in energy. r²SCAN+rVV10 would make the clean slab a stronger magnet, and 10 meV an atom lower than without spin, but that state isn't used.", "method": "Plane-wave PAW DFT in our DFT code. rev-vdW-DF2 made the structures and vibrations, from starts that learned potentials proposed, and r²SCAN+rVV10, optB88-vdW and RPBE are single points on those structures. optB88-vdW is close kin to rev-vdW-DF2, so their agreement shows little, and RPBE has no dispersion, so it binds large fragments too weakly. A star marks what is adsorbed. Each fragment is alone in its cell on a clean face, where a film that grows is crowded and rough. Energies are electronic, with no zero-point energy unless they say so. The slab is Ti54Si36, with its lowest 48 atoms held, in a cell of 1.44 nm² by 22.5 Å, with a dipole correction. Its k-mesh is 2×2 shifted for structures and 3×3 shifted for energies, which are extrapolated from a Gaussian smearing of 0.2 eV. Each energy had a search for lower electronic states. rev-vdW-DF2's also tested for a magnet, and the other methods have spin only where it found one. Wavenumbers are with the slab held still, so by the reduced mass the stretch of a bond to one of its atoms is too low, by up to about half where that atom is much the lighter. Reactants and products are each at their lowest found, and apart, from runs that aren't among those timed here. Atoms count as bonded within 1.22 times the sum of their covalent radii plus 0.1 Å, and hollows of different stacking aren't told apart.", "search": "The learned potential PET-MAD began 18 scans and 40 guesses with the bonds half made, and refined the lowest, which it also tried at 24 other places. Another learned potential climbed from 32 copies of the lowest tops. DFT tried 4 of the lowest paths, and a lower one may exist. Moves between sites and conformers are taken to be faster than the step. One calculator jumped between all these structures, which is the likely cause of any warning on its trajectory's energy.", "known_errors": ["Against 15 barriers of small molecules on Ru, Rh, Ir and NiAl, derived from measurements (three are those of functionals that match molecular beams, one of them RPBE), the mean absolute error was 0.41 eV (46% of the mean size) in rev-vdW-DF2, 0.50 (55%) in r²SCAN+rVV10, 0.35 (39%) in optB88-vdW and 0.16 (18%) in RPBE. On average rev-vdW-DF2 put the 7 from the gas 0.56 eV (77%) too low, the 5 splittings on the surface 0.29 eV (31%) too low and the 3 recombinations 0.28 eV (22%) too high. In rev-vdW-DF2, 29 differences between them of over 0.2 eV (0.87 on average) were 58% off, and 86% had the right sign. So rev-vdW-DF2 missed our pass mark (0.2 eV and 25%, with differences under 50% off and 85% right in sign). RPBE met it. Trends between faces are barely tested. No measured case had a halogen, a precursor or a large ligand, or was on Mo or a silicide.", "A random 162 steps were searched again on PET-MAD alone, about three times as hard and from another seed. In rev-vdW-DF2 its top was over 0.1 eV lower (about 14% of a typical barrier) in 24, and that much higher in 11. Only 10 of the lower ones were converged saddles that lead to the products, and those were at most 0.5 eV lower.", "As a test of the program alone, VASP made r²SCAN+rVV10 single points on the same structures for 1099 steps of smaller fragments without spin. Its barriers differed from our DFT code's by a mean 0.004 eV (0.6% of their mean size), and by at most 0.03."], "outcome": "The top is a saddle that was converged on DFT's forces, with a negative curvature along its mode. DFT relaxations from its two sides gave the structures before and after it. Those could stop at 0.05 eV/Å, so either may be a shelf and no true minimum.", "top_above_the_reactants_eV": {"rev-vdW-DF2": 1.09, "r²SCAN+rVV10": 1.12, "optB88-vdW": 1.14, "RPBE": 1.13, "range": "0.05 eV, 4% of their mean size (0.05 eV without RPBE)"}, "reaction_energy_eV": {"rev-vdW-DF2": -0.64, "r²SCAN+rVV10": -0.66, "optB88-vdW": -0.59, "RPBE": -0.45, "range": "0.21 eV, 36% of their mean size (0.07 eV without RPBE)", "signs": "agree"}, "rates": {"about": "By transition-state theory, at kT/h over the highest in free energy of the top and the two sides, with no tunnelling, diffusion or count of equivalent paths. Where two fragments meet, a constant is per site, and is to be multiplied by both coverages. The adsorbate's atoms vibrate harmonically on a rigid slab, with imaginary modes and those under 50 cm⁻¹ raised to that, which understates the entropy of what is loosely bound.", "°C": [200, 300, 400], "forward": {"rev-vdW-DF2_zero_point_change_to_the_top_eV": -0.18, "rev-vdW-DF2_prefactor_over_the_top_at_300_°C_per_s": "1.6e+13", "log10_rate_constant_per_s": {"rev-vdW-DF2": [3.4, 5.2, 6.5], "r²SCAN+rVV10": [3.1, 4.9, 6.2], "optB88-vdW": [2.8, 4.7, 6.1], "RPBE": [2.9, 4.8, 6.1], "range": [0.6, 0.5, 0.4], "range_without_RPBE": [0.6, 0.5, 0.4]}}, "backward": {"rev-vdW-DF2_zero_point_change_to_the_top_eV": -0.03, "rev-vdW-DF2_prefactor_over_the_top_at_300_°C_per_s": "7.7e+12", "log10_rate_constant_per_s": {"rev-vdW-DF2": [-5.2, -2.0, 0.3], "r²SCAN+rVV10": [-5.8, -2.5, -0.2], "optB88-vdW": [-5.3, -2.1, 0.2], "RPBE": [-3.6, -0.7, 1.3], "range": [2.2, 1.8, 1.5], "range_without_RPBE": [0.6, 0.5, 0.5]}}}, "in_rev-vdW-DF2": {"apart": {"CH3*": "C to 3 Ti", "CH2*": "C to 3 Ti; H to 1 Ti (×2)", "H*": "H to 3 Ti"}, "along_the_path": {"before": {"eV_against_the_top_on_the_structures_mesh": -1.08, "parting_C1–H4_Å": 1.13, "bonded": "C to 3 Ti"}, "top": {"eV_against_the_top_on_the_structures_mesh": 0.0, "parting_C1–H4_Å": 1.54, "bonded": "C to 3 Ti; H to 1 Si and 2 Ti"}, "after": {"eV_against_the_top_on_the_structures_mesh": -0.21, "parting_C1–H4_Å": 2.14, "bonded": "C to 3 Ti; H to 1 Si and 2 Ti"}}, "at_the_top": {"bonds_to_the_slab_Å": {"C1–Ti(s)": [2.17, 2.31, 2.32], "H4–Si(s)": [1.9], "H4–Ti(s)": [1.93, 1.94]}, "own_bonds_Å": {"C1–H2": 1.12, "C1–H3": 1.12}, "bader_charge_e": "not given, as its basins were doubtful", "work_function_eV": {"clean": 4.54, "with_it": 4.42}, "d_band_centre_of_the_bonded_atoms_when_clean_eV": 0.95, "moment_of_the_cell_μB": {"clean": 2.07, "with_it": 3.25}, "largest_move_of_a_slab_atom_Å": 0.2, "wavenumbers_cm-1": "923i 190 325 425 426 474 729 1127 1283 1328 2789 2837", "structure_Å": "C1 0.00 0.00 1.24; H2 0.33 -0.84 1.90; H3 -0.54 0.70 1.92; H4 -1.31 -0.74 0.89; Ti(s) -0.11 -1.81 -0.19; Ti(s) -1.63 0.82 -0.19; Ti(s) 1.48 0.86 -0.10; Si(s) -2.68 -1.54 -0.14"}}, "doubts": ["Some of these results are doubtful; see the notes after them."], "notes_on_the_results": {"doubts": ["CH3* has no spin in r²SCAN+rVV10, which would make the slab a stronger magnet. Its energy includes rev-vdW-DF2's change with spin less the clean slab's, of -0.03 eV.", "CH3* had the program's warning on its electronic state: unconfirmed state.", "CH2* has no spin in r²SCAN+rVV10, which would make the slab a stronger magnet. Its energy includes rev-vdW-DF2's change with spin less the clean slab's, of -0.01 eV.", "CH2* had the program's warning on its electronic state: unconfirmed state.", "H* has no spin in r²SCAN+rVV10, which would make the slab a stronger magnet. Its energy includes rev-vdW-DF2's change with spin less the clean slab's, of -0.03 eV.", "H* had the program's warning on its electronic state: changed order, unconfirmed state.", "The top has no spin in r²SCAN+rVV10, which would make the slab a stronger magnet. Its energy includes rev-vdW-DF2's change with spin less the clean slab's, of -0.03 eV.", "The top had the program's warning on its electronic state: changed order, unconfirmed state."]}, "run_times": ["a search for a fragment's poses with the learned potential PET-MAD (94 atoms): 160 s on 16 vCPUs (AMD EPYC).", "a search for a step's saddles with the learned potential PET-MAD (94 atoms): 1,111 s on 16 vCPUs (Intel Xeon).", "rev-vdW-DF2 search for a saddle and its ends in our DFT code, with the learned potential PET-MAD choosing the steps, 2 runs (94 atoms): 1,051 to 2,860 s each on 16 vCPUs (AMD EPYC).", "rev-vdW-DF2 relaxation of a slab in our DFT code (90 atoms): 360 s on 16 vCPUs (AMD EPYC).", "rev-vdW-DF2 single point on a slab in our DFT code, with a search for lower electronic states, 5 runs (90 to 94 atoms): 60 to 2,405 s each on 16 vCPUs (AMD EPYC, Intel Xeon).", "r²SCAN+rVV10 single point on a slab in our DFT code, with a search for lower electronic states, 2 runs (90 to 94 atoms): 187 to 207 s each on 16 vCPUs (AMD EPYC).", "optB88-vdW single point on a slab in our DFT code, with a search for lower electronic states, 2 runs (90 to 94 atoms): 1,327 to 1,603 s each on 16 vCPUs (AMD EPYC, Intel Xeon).", "RPBE single point on a slab in our DFT code, with a search for lower electronic states, 2 runs (90 to 94 atoms): 799 to 2,562 s each on 16 vCPUs (AMD EPYC, Intel Xeon).", "searches for saddles and their ends with a learned potential, and not DFT (94 atoms): 20 s on one shared H100.", "rev-vdW-DF2 force constants of an adsorbate by finite differences in our DFT code (94 atoms): 1,248 s on 16 vCPUs (Intel Xeon)."]}